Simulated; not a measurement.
{"material": "amorphous Si₄₁Al₃₆Y₂₃ oxynitride with 39% N", "family": "silicate, aluminate and oxynitride glasses", "design": {"Al": 36, "Mg": 0, "Sr": 0, "La": 0, "Y": 23, "Sc": 0, "Ta": 0, "Ti": 0, "nitrogen": 39}, "nominal_atomic_percent": {"Si": 16.89, "Al": 14.83, "Y": 9.48, "O": 35.86, "N": 22.93}, "method": "A learned potential (a NEP fitted to r²SCAN) cooled 16 melts of about 398 atoms from 3773 K at 7 K/ps in LAMMPS. Anions were kept from pairing in the melts, and any percentage of N in the name is of the anions. The densities and neighbours are the potential's, at 300 K, over the 16 that stayed amorphous. The mean coordination counts the anions around a cation, which lie within 2.4 Å of Al, 2.1 Å of Si and 3 Å of Y, or 0.1 Å more for nitrogen. The neighbours are counted in the same way. The rest are means over small cells, which the potential quenched faster. r²SCAN in the DFT code relaxed the atoms without spin, in a cell whose volume the potential had set, and HSE06 was run on the result. A gap lies between a cell's highest filled and lowest empty levels at Γ, so tail and defect states count. The formation energy is from the elements' crystals and O₂ and N₂ molecules, with no correction. The quench is many orders of magnitude faster than any real melt's, and the glass has no hydrogen or pores, so a deposited film may be denser or lighter. This composition may crystallise, unmix or lose nitrogen when it is really melted.", "check_against_measurements": {"summary": "This method's density was compared with 56 measurements on bulk silicate, aluminate and oxynitride glasses, of which 23 were new after the potential's last refit. It was 4% low on average and 11% low at worst, in the only glass with Ta, and a change between two glasses was off by 3.7% (root mean square). Only one glass had Ti, and every one with nitrogen also had Mg, Sr, Sc, Y or La. The number density is the same quantity over the known mean mass, so it has the same errors. No deposited film was compared, and nor was any gap, formation energy or coordination number.", "properties": {"density": {"bar": "met", "least_change_taken_as_resolved": "8%"}, "number density": {"bar": "met", "least_change_taken_as_resolved": "8%"}}}, "density_g_per_cm3": {"mean": 3.519, "standard_error": 0.01}, "atoms_per_nm3": {"mean": 81.109, "standard_error": 0.201}, "mean_coordination": {"mean": 4.66, "standard_error": 0.013}, "formation_energy_ev_per_atom": {"mean": -2.425, "standard_error": 0.013}, "r2scan_gap_ev": {"mean": 3.446, "standard_error": 0.085}, "hse06_gap_ev": {"mean": 4.313, "standard_error": 0.085}, "each_glass_density_g_per_cm3": [3.554, 3.526, 3.552, 3.585, 3.544, 3.474, 3.521, 3.5, 3.489, 3.48, 3.53, 3.49, 3.524, 3.593, 3.484, 3.454], "neighbours": {"Al": {"O": {"number": 2.53, "distance_angstrom": 1.817}, "N": {"number": 1.658, "distance_angstrom": 1.895}}, "Si": {"O": {"number": 1.725, "distance_angstrom": 1.662}, "N": {"number": 2.278, "distance_angstrom": 1.729}}, "Y": {"O": {"number": 4.517, "distance_angstrom": 2.391}, "N": {"number": 2.053, "distance_angstrom": 2.506}}}, "small_cells": {"asked": 6, "relaxed": 6, "with_hse06": 6, "whose_relaxation_ended_early": 0, "with_crystalline_order": 0}, "run_times": ["a learned potential's quench at 7 K/ps in LAMMPS, 4 melts to a run, 4 runs (398 atoms): 4,064 to 5,175 s each on 4 vCPUs (AMD EPYC).", "a learned potential's quench of 6 small cells in LAMMPS (80 atoms): 308 s on 4 vCPUs (AMD EPYC).", "r²SCAN relaxation, 6 runs (78 to 80 atoms): 30 to 66 s each on 16 vCPUs (Intel Xeon).", "r²SCAN single point, 6 runs (78 to 80 atoms): 6 to 21 s each on 16 vCPUs (AMD EPYC, Intel Xeon).", "HSE06 single point, 6 runs (78 to 80 atoms): 20 to 33 s each on 16 vCPUs (Intel Xeon)."]}